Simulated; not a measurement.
{"material": "amorphous SiO₂/largely crystalline HfO₂ with an oxide layer of 50% Ce and 50% Sc", "family": "dipole layers between amorphous silica and largely crystalline hafnia", "design": {"dopant": "Sc", "codopant": "Ce", "share": 50}, "added_cations_1e14_per_cm2": {"Ce": 3.63, "Sc": 3.63}, "method": "Learned potentials made this structure. NEP89 quenched the two films, and PET-MAD relaxed them, and then, with every mass set to 25 u, melted the middle of the stack at 5000 K, held it at 3200 K for 4.5 ps, cooled it to 1400 K in 9 ps and then to 100 K, and relaxed it. r²SCAN at 500 eV (PAW, Γ point, dipole correction) then relaxed it for up to 12 steps, towards 0.12 eV/Å. Atoms tagged 0 stayed where the potentials put them, and those tagged 2 moved as one body. The undoped stacks' and crystalline oxides' values were calculated beforehand in the DFT code, with the same PAW files. A threshold shift is the vacuum step of a blank, which is the same stack with a layer of HfO₂, less this stack's.", "check_against_measurements": "This method missed its check: for six elements, differences between mean shifts were 0.32 V off, where 0.25 was allowed and predicting no change gives 0.44. That supports a large change's direction, and not its size. The other quantities are unchecked. No measured shift was compared for Ce. Measured with Sc alone, in other stacks: −0.05 V for a whole film of its oxide, with fixed charge taken out (Adachi et al., ECS Transactions 11(4), 157, 2007).", "limits": "There is no silicon channel, gate metal or fixed charge, and the layer was put at the interface by hand. The potentials have no explicit long-range electrostatics. PET-MAD's energies favour large dipoles more than r²SCAN's do, so it probably exaggerates differences between layers. The slab's free faces can set its gap. The melt's height is fixed by an assumed volume for each oxide, which the added thickness mostly repeats.", "note": "This is one small glass. Its step scatters from glass to glass by 0.6 to 1.2 V, depending on the layer, so only the mean of many is a prediction. A state's shares are as the DFT code divides it among the atoms, and another division would give other shares.", "zero_of_the_shifts": "The blank only adds HfO₂ to HfO₂, which should shift nothing, yet its vacuum step lies 0.26 ± 0.05 V from that of the stack with no layer, for an unknown cause. So the zero of these shifts is unsure by about that much, and those from the blank were mostly more negative than the measured ones.", "threshold_shift_of_all_cells_V": {"mean": -0.417, "standard_error": 0.062, "cells": 126, "mean_from_the_stack_with_no_layer": -0.152}, "r2SCAN": {"vacuum_step_hafnia_less_silica_eV": -2.146, "slab_gap_eV": 1.653, "highest_filled_state_shares": {"O": 0.93, "Si": 0.01, "Hf": 0.01, "Sc": 0.01, "Ce": 0.03}, "lowest_empty_state_shares": {"O": 0.04, "Si": 0.0, "Hf": 0.0, "Sc": 0.0, "Ce": 0.96}, "threshold_shift_V": 1.092, "largest_force_left_eV_per_angstrom": 0.112, "dopants": {"Ce": {"effective_coordination_number": 4.57, "oxygen_bond_angstrom": 2.235, "share_of_its_oxygens_on_Si": 0.5, "share_of_its_oxygens_on_Hf": 0.39}, "Sc": {"effective_coordination_number": 4.79, "oxygen_bond_angstrom": 2.069, "share_of_its_oxygens_on_Si": 0.53, "share_of_its_oxygens_on_Hf": 0.47}}, "Si_O_Si_bridges": 40, "oxygens_on_one_Si": 16, "O_O_bonds": 0}, "structure_from_the_learned_potentials": {"cell_angstrom": [10.5, 10.5, 29.0], "elements": "O Si O O O Si Si Si Si O O Si O O Si O O Si O O O Si O O O O O Si Si Si O O O O O Si O Si O Si O O O Si Si O O O Si Si O O Si O Si O O O O O O Si O O Si O O O O O O Si Hf O O Hf O Hf O Hf O O Hf O Hf O O O O O Hf Hf Hf O O Hf O O O Hf O Hf O Hf O O O O Hf Hf Hf Hf O Hf O O O Hf O O O O O Hf O Hf O O O O Hf O O O O Hf O O O O O Hf O O O O Sc O O O O Ce O Ce O O Sc O Sc O O Ce Sc O Ce O", "tags": "0001011010000111101011011110001101000101110000011001111010000110010101112222112111222211111122212211222211112211122221122121221111122111212222111111111111111111111111", "positions_angstrom": [[9.705, 2.914, 5.247], [5.353, 4.503, 6.658], [2.316, 9.972, 5.771], [6.175, 3.568, 10.52], [0.91, 6.389, 7.587], [9.092, 6.132, 12.164], [6.591, 9.704, 10.913], [0.956, 6.766, 5.988], [1.21, 2.279, 16.66], [6.154, 0.969, 7.853], [7.594, 1.298, 5.685], [10.492, 2.656, 8.397], [0.578, 3.699, 7.302], [7.421, 8.676, 9.992], [4.869, 2.664, 10.921], [2.62, 0.74, 13.763], [1.822, 10.019, 10.394], [9.18, 1.547, 6.023], [5.333, 10.071, 9.998], [6.654, 5.392, 6.278], [0.643, 1.34, 15.419], [1.759, 0.124, 14.961], [1.204, 1.643, 8.775], [9.776, 9.937, 12.534], [7.89, 6.204, 13.253], [5.099, 1.789, 12.238], [9.341, 4.548, 12.008], [7.882, 5.614, 7.284], [3.874, 9.891, 6.308], [2.011, 6.292, 8.773], [1.211, 3.6, 11.66], [6.383, 6.203, 9.943], [5.508, 2.968, 6.14], [1.519, 7.338, 9.941], [10.183, 0.298, 5.674], [0.75, 9.684, 6.237], [4.953, 0.424, 5.605], [7.677, 7.16, 9.607], [9.308, 1.839, 7.622], [2.393, 4.611, 11.192], [9.87, 0.115, 9.921], [3.714, 3.704, 11.409], [0.666, 5.363, 5.165], [6.073, 1.426, 6.287], [3.725, 6.947, 6.47], [9.153, 5.271, 6.439], [5.13, 4.514, 8.279], [2.225, 4.911, 9.587], [10.152, 3.366, 11.305], [10.303, 4.247, 5.98], [4.221, 5.457, 6.013], [9.945, 3.411, 9.699], [0.856, 0.094, 9.227], [7.62, 0.399, 11.26], [6.315, 4.677, 9.378], [3.804, 10.355, 7.872], [9.656, 1.946, 11.852], [2.442, 7.147, 5.534], [4.506, 8.368, 6.233], [0.769, 9.697, 7.87], [0.193, 8.203, 5.771], [4.97, 8.567, 13.389], [3.38, 8.376, 13.018], [7.91, 7.113, 7.934], [4.909, 0.551, 8.822], [2.486, 5.926, 12.124], [7.689, 4.542, 8.505], [4.372, 1.879, 9.588], [3.37, 6.848, 8.067], [3.126, 5.072, 17.677], [8.863, 6.691, 10.635], [9.249, 0.44, 11.391], [0.92, 6.509, 23.396], [0.912, 2.507, 21.828], [0.92, 5.032, 22.013], [4.418, 1.255, 23.409], [6.698, 1.354, 19.517], [4.24, 4.133, 16.192], [2.669, 5.358, 23.829], [0.788, 2.36, 19.656], [4.024, 8.436, 17.737], [2.792, 10.381, 16.219], [6.167, 3.918, 22.302], [6.17, 0.106, 23.835], [0.916, 1.252, 23.408], [7.916, 10.285, 22.014], [8.522, 8.312, 14.969], [0.44, 6.165, 18.475], [2.643, 9.099, 20.154], [1.419, 8.549, 17.93], [4.137, 4.922, 19.427], [4.691, 1.902, 19.65], [7.918, 6.508, 23.399], [4.414, 7.756, 21.821], [0.918, 10.287, 22.007], [0.926, 7.661, 19.645], [2.666, 2.548, 23.783], [7.913, 2.508, 21.823], [4.292, 6.272, 15.906], [7.922, 2.981, 19.668], [6.17, 7.798, 23.776], [7.917, 1.256, 23.407], [4.419, 10.283, 22.02], [2.668, 3.916, 22.307], [9.821, 3.782, 20.17], [5.075, 2.074, 15.438], [2.653, 1.257, 19.848], [5.616, 6.448, 19.537], [6.168, 9.17, 22.304], [9.667, 9.172, 22.293], [7.062, 2.516, 16.075], [2.734, 6.952, 17.089], [9.5, 1.371, 19.575], [4.418, 6.503, 23.404], [2.662, 7.801, 23.774], [9.66, 2.552, 23.785], [7.914, 7.758, 21.814], [2.565, 10.258, 18.333], [1.767, 6.762, 15.335], [9.669, 5.363, 23.827], [4.417, 5.032, 22.014], [8.173, 5.439, 19.066], [9.668, 7.803, 23.764], [4.477, 8.126, 19.659], [4.414, 2.504, 21.824], [2.666, 9.169, 22.299], [5.991, 9.078, 12.256], [9.24, 5.888, 15.985], [6.886, 0.57, 16.712], [6.25, 8.951, 20.205], [7.574, 7.215, 19.708], [9.669, 0.108, 23.825], [6.168, 5.356, 23.827], [9.594, 8.542, 20.041], [4.495, 0.375, 18.306], [9.563, 4.972, 17.701], [2.663, 0.106, 23.828], [2.951, 6.662, 19.562], [7.917, 5.035, 22.011], [0.92, 7.757, 21.81], [6.165, 2.549, 23.778], [9.666, 3.92, 22.308], [6.001, 3.764, 20.233], [1.202, 1.199, 17.907], [10.35, 6.956, 12.849], [8.17, 3.198, 17.662], [3.878, 2.273, 13.688], [9.431, 10.262, 16.942], [2.589, 2.858, 16.148], [8.301, 1.942, 14.737], [6.325, 4.456, 15.85], [8.183, 10.239, 18.522], [2.697, 3.808, 20.216], [1.502, 8.38, 11.726], [0.757, 9.354, 14.7], [5.348, 6.988, 13.666], [10.366, 7.366, 14.869], [5.271, 9.386, 14.746], [3.402, 6.238, 13.953], [7.624, 8.165, 18.039], [0.407, 3.401, 17.558], [9.043, 10.445, 14.851], [4.95, 0.102, 16.241], [4.696, 3.254, 18.176], [7.029, 6.566, 15.112], [3.733, 4.255, 14.221]]}, "structure_after_r2SCAN": {"cell_angstrom": [10.5, 10.5, 29.0], "elements": "O Si O O O Si Si Si Si O O Si O O Si O O Si O O O Si O O O O O Si Si Si O O O O O Si O Si O Si O O O Si Si O O O Si Si O O Si O Si O O O O O O Si O O Si O O O O O O Si Hf O O Hf O Hf O Hf O O Hf O Hf O O O O O Hf Hf Hf O O Hf O O O Hf O Hf O Hf O O O O Hf Hf Hf Hf O Hf O O O Hf O O O O O Hf O Hf O O O O Hf O O O O Hf O O O O O Hf O O O O Sc O O O O Ce O Ce O O Sc O Sc O O Ce Sc O Ce O", "tags": "0001011010000111101011011110001101000101110000011001111010000110010101112222112111222211111122212211222211112211122221122121221111122111212222111111111111111111111111", "positions_angstrom": [[9.705, 2.914, 5.247], [5.353, 4.503, 6.658], [2.316, 9.972, 5.771], [6.203, 3.56, 10.507], [0.91, 6.389, 7.587], [9.104, 6.053, 12.084], [6.599, 9.673, 10.878], [0.956, 6.766, 5.988], [1.269, 2.016, 16.359], [6.154, 0.969, 7.853], [7.594, 1.298, 5.685], [10.492, 2.656, 8.397], [0.578, 3.699, 7.302], [7.468, 8.658, 9.99], [4.895, 2.657, 10.87], [2.607, 0.479, 13.457], [1.774, 10.01, 10.398], [9.18, 1.547, 6.023], [5.336, 10.045, 9.977], [6.654, 5.392, 6.278], [0.674, 1.061, 15.146], [1.802, -0.138, 14.69], [1.204, 1.643, 8.775], [9.756, 9.829, 12.394], [7.894, 6.148, 13.155], [5.1, 1.731, 12.153], [9.379, 4.47, 12.017], [7.882, 5.614, 7.284], [3.874, 9.891, 6.308], [2.011, 6.292, 8.773], [1.25, 3.496, 11.626], [6.368, 6.208, 9.937], [5.508, 2.968, 6.14], [1.521, 7.332, 9.942], [10.183, 0.298, 5.674], [0.75, 9.684, 6.237], [4.953, 0.424, 5.605], [7.677, 7.14, 9.585], [9.308, 1.839, 7.622], [2.384, 4.546, 11.12], [9.833, 0.113, 9.837], [3.732, 3.689, 11.33], [0.666, 5.363, 5.165], [6.073, 1.426, 6.287], [3.725, 6.947, 6.47], [9.153, 5.271, 6.439], [5.13, 4.514, 8.279], [2.182, 4.877, 9.535], [10.179, 3.294, 11.293], [10.303, 4.247, 5.98], [4.221, 5.457, 6.013], [9.938, 3.397, 9.701], [0.844, 0.097, 9.207], [7.602, 0.384, 11.247], [6.316, 4.68, 9.37], [3.804, 10.355, 7.872], [9.696, 1.866, 11.824], [2.442, 7.147, 5.534], [4.506, 8.368, 6.233], [0.769, 9.697, 7.87], [0.193, 8.203, 5.771], [5.026, 8.353, 13.294], [3.426, 8.256, 12.986], [7.91, 7.113, 7.934], [4.909, 0.551, 8.822], [2.445, 5.87, 12.033], [7.689, 4.542, 8.505], [4.367, 1.881, 9.552], [3.37, 6.848, 8.067], [3.124, 4.744, 17.423], [8.871, 6.602, 10.566], [9.233, 0.402, 11.306], [0.949, 6.186, 23.104], [0.94, 2.184, 21.536], [0.949, 4.709, 21.72], [4.447, 0.932, 23.117], [6.732, 1.075, 19.233], [4.292, 3.903, 15.957], [2.698, 5.035, 23.537], [0.84, 2.057, 19.364], [4.0, 8.172, 17.501], [2.856, 10.126, 15.925], [6.196, 3.595, 22.01], [6.199, -0.216, 23.543], [0.945, 0.929, 23.116], [7.945, 9.962, 21.722], [8.549, 8.132, 14.831], [0.549, 5.886, 18.154], [2.657, 8.788, 19.875], [1.412, 8.293, 17.659], [4.17, 4.626, 19.154], [4.72, 1.611, 19.369], [7.947, 6.185, 23.107], [4.443, 7.433, 21.529], [0.947, 9.964, 21.715], [0.945, 7.383, 19.364], [2.696, 2.226, 23.491], [7.942, 2.185, 21.531], [4.327, 6.055, 15.743], [7.955, 2.706, 19.386], [6.199, 7.475, 23.484], [7.946, 0.934, 23.115], [4.448, 9.96, 21.728], [2.697, 3.594, 22.015], [9.869, 3.492, 19.86], [5.114, 1.879, 15.181], [2.691, 0.933, 19.577], [5.649, 6.151, 19.209], [6.196, 8.847, 22.012], [9.696, 8.85, 22.001], [7.104, 2.341, 15.775], [2.725, 6.647, 16.899], [9.553, 1.081, 19.273], [4.447, 6.18, 23.112], [2.69, 7.478, 23.482], [9.689, 2.23, 23.493], [7.942, 7.435, 21.522], [2.619, 9.958, 18.048], [1.778, 6.51, 15.153], [9.698, 5.04, 23.534], [4.446, 4.709, 21.721], [8.228, 5.169, 18.805], [9.697, 7.48, 23.472], [4.507, 7.816, 19.386], [4.443, 2.181, 21.532], [2.695, 8.846, 22.007], [5.996, 9.003, 12.198], [9.234, 5.673, 15.803], [6.963, 0.392, 16.426], [6.285, 8.65, 19.91], [7.614, 6.949, 19.393], [9.698, -0.214, 23.532], [6.197, 5.034, 23.535], [9.594, 8.214, 19.743], [4.555, 0.091, 18.021], [9.62, 4.693, 17.457], [2.692, -0.217, 23.536], [2.983, 6.358, 19.283], [7.946, 4.712, 21.719], [0.949, 7.434, 21.518], [6.194, 2.226, 23.486], [9.695, 3.597, 22.016], [6.028, 3.471, 19.94], [1.298, 0.95, 17.608], [10.362, 6.869, 12.754], [8.213, 2.933, 17.393], [3.76, 2.124, 13.503], [9.498, 10.014, 16.702], [2.64, 2.566, 15.781], [8.353, 1.774, 14.464], [6.364, 4.282, 15.641], [8.19, 9.996, 18.229], [2.738, 3.487, 19.927], [1.506, 8.367, 11.728], [0.818, 9.088, 14.416], [5.371, 6.758, 13.453], [10.376, 7.141, 14.765], [5.451, 8.999, 14.719], [3.417, 6.066, 13.807], [7.628, 7.865, 17.704], [0.457, 3.136, 17.234], [9.057, 10.244, 14.614], [5.013, -0.067, 15.991], [4.726, 2.956, 17.895], [7.001, 6.467, 15.017], [3.738, 4.094, 14.031]]}, "run_times": ["melt and quench of 2 cells with the learned potential PET-MAD, 64 runs (166 atoms): 2,159 to 4,455 s each on 4 vCPUs (AMD EPYC, Intel Xeon).", "r²SCAN relaxation, 127 runs (166 atoms): 387 to 5,953 s each on 16 vCPUs (AMD EPYC, Intel Xeon).", "HSE06 single point, 4 runs (166 atoms): 468 to 1,099 s each on 16 vCPUs (AMD EPYC, Intel Xeon)."]}